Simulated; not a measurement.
{"formula": "InSiO3", "space_group": "P-31m", "property": "band gap", "method": {"name": "HSE06, without phonons or spin–orbit coupling, but for the values that name the coupling", "program": "dft"}, "values": {"band_gap_eV": 4.35, "gap_type": "direct", "valence_top_at": "A", "conduction_bottom_at": "A", "least_direct_gap_eV": 4.35, "band_gap_with_spin_orbit_eV": 4.36}, "structure": {"cell": {"a": 4.75, "c": 6.827}, "sites": [["In", "2e", 0, 0, 0.3007], ["Si", "2c", "1/3", "2/3", 0], ["O", "6k", 0.379, 0, 0.1437]], "relaxed_in": "r²SCAN", "starting_structure": "a calculated one from the Alexandria database"}, "ground_state": {"method": "r²SCAN", "program": "dft", "energy_above_hull_meV_per_atom": 74, "band_gap_eV": 3.56, "magnetic_order": "none"}, "notes_on_the_results": {"notes": ["The gap with spin–orbit coupling is HSE06's, plus the 0.01 eV that the coupling adds to the gap in r²SCAN on this structure.", "The remaining notes are on the crystal's structure and ground state.", "The crystal's relaxation began in space group P-1 with 10 atoms in the primitive cell, and ended within 0.03 Å of the higher symmetry of space group P-31m."], "on_the_method": {"known_error": "In our tests on crystals other than halides to which it gave 4 to 6 eV, HSE06 missed 14 measured band gaps by 0.4 eV on average, nearly always too narrow, and 28 edges of absorption by as much, either way."}}, "run_times": {"this_property": ["HSE06 single point with band energies (10 atoms, 45 k-points, bands at 5 k-points): 10 s on 16 vCPUs (AMD EPYC).", "r²SCAN+SOC single point with band energies (10 atoms, 75 k-points, with a search for the band edges over many further k-points): 7 s on 16 vCPUs (AMD EPYC).", "Together these used 4.5 vCPU-minutes.", "Of these, the runs added for a study of the band edges with spin–orbit coupling (methods run: r²SCAN+SOC) used 1.9 vCPU-minutes.", "A calculation may also rest on runs that weren't added for it."]}}